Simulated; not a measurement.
{"formula": "Mn2N", "space_group": "Pbcn", "property": "lattice thermal conductivity", "of": {"temperature_K": 300}, "method": {"name": "the phonons' Boltzmann equation with three-phonon, four-phonon and isotope scattering but none by electrons or spins, and wave-like tunnelling between branches, on forces from r²SCAN", "program": "The DFT code, phono3py 4.13 and FourPhonon 1.3, with our own scripts for the force constants", "known_error": "In our test on six metals, against the lattice's part in published calculations that have the electrons' scattering, three came within 15% and three were about 2 to 4 times too high, and four carbides and nitrides that we checked for their high values were 4 to 9 times too high."}, "notes": ["The conductivity is a mean over directions, for the perfect lattice as it is at 0 K, whether or not that survives to this temperature.", "The force constants were fitted to the forces in 58 randomly displaced supercells, without the long-range forces of Born charges, which need a gap.", "In r²SCAN the crystal has no gap, or one of under 0.1 eV. Heat that electrons carry, which is most of a good metal's, is left out, and so is their scattering of phonons. In our test, InAs, InSb and black phosphorus, whose calculated gaps are under 0.1 eV, came within 13% of their measured conductivities. Cu, TiC and θ-TaN came within 15% of the lattice's part in published calculations that have that scattering, but W was 4 times as high. Al was about 2 to 3.5 times as high as published even without it. TiN, HfN, TaC and NbC, which were checked for their high values, were 4 to 9 times as high as published lattice parts.", "The strongest bonds set the cubic forces' share, which says little of a loosely held atom.", "The carriers' medians are weighted by the heat that each mode carries, and that of the free path needn't be the product of the other two. These medians follow whichever modes still carry the heat, so more scattering can raise them.", "Branches are counted from the lowest at each wavevector.", "The phonons' mesh has 891 wavevectors, and a listed mode's share of the heat is that of all its equivalent wavevectors together. The modes nearest Γ also stand for the longer waves that the mesh misses, so their shares, and those of the lowest frequencies, depend on the mesh.", "Tunnelling between branches is in the conductivity, and is left out of the shares of the heat and of the medians. Tunnelling isn't calculated again for any figure in grains, with one isotope or without four-phonon scattering.", "The grains' walls are taken to scatter every phonon.", "The heat capacity and the diffusivity too are the vibrations' alone.", "The supercells' electrons are smeared by 0.2 eV, which weakens any anomaly that comes from the Fermi surface.", "Wavevectors q are in the reciprocal axes of the conventional cell.", "The remaining notes are on the crystal's structure and ground state.", "r²SCAN can give a metal moments that are too large, or that the real one lacks, and can choose the wrong order.", "r²SCAN's large moments on Mn made several metals' volumes over 5% too large in our tests."], "caution": "Some of these results are doubtful; see the notes after them.", "values": {"conductivity_W_per_m_K": 11, "conductivity_by_axis_W_per_m_K": {"a": 12, "b": 10, "c": 12}, "isotopically_pure_conductivity_W_per_m_K": 11, "conductivity_in_100_nm_grains_W_per_m_K": 8.0, "lattice_thermal_diffusivity_mm2_per_s": 3.5, "isochoric_heat_capacity_MJ_per_m3_K": 3.16, "heat_carriers": {"median_free_path_nm": 30, "median_speed_km_per_s": 2.9, "median_lifetime_ps": 12, "percent_of_heat_capacity_that_carries_half_the_heat": 2.3}, "frequency_below_which_heat_is_carried_cm-1": {"50%": 102, "90%": 178}, "percent_of_heat_by_frequency_cm-1": {"0 to 50": 14, "50 to 75": 14, "75 to 100": 20, "100 to 125": 24, "125 to 150": 11, "150 to 175": 7, "175 to 200": 4, "200 to 225": 2, "over 225": 4}, "percent_of_heat_by_branch": {"1": 23, "2": 22, "3": 28, "4": 4, "5": 4, "6": 2, "7 to 36": 17}, "modes_that_carry_the_most_heat": [{"branch": 3, "at": "q = (1/11, 0, 0)", "equivalent_wavevectors": 2, "frequency_cm-1": 36, "speed_km_per_s": 5.5, "lifetime_ps": 52, "percent_of_heat": 1.7}, {"branch": 3, "at": "q = (0, 1/9, 0)", "equivalent_wavevectors": 2, "frequency_cm-1": 39, "speed_km_per_s": 6.0, "lifetime_ps": 41, "percent_of_heat": 1.5}, {"branch": 3, "at": "q = (0, 1/9, 1/9)", "equivalent_wavevectors": 4, "frequency_cm-1": 57, "speed_km_per_s": 5.7, "lifetime_ps": 23, "percent_of_heat": 1.5}, {"branch": 3, "at": "q = (1/11, 1/9, 1/9)", "equivalent_wavevectors": 8, "frequency_cm-1": 69, "speed_km_per_s": 5.5, "lifetime_ps": 14, "percent_of_heat": 1.5}, {"branch": 3, "at": "q = (1/11, 2/9, 1/9)", "equivalent_wavevectors": 8, "frequency_cm-1": 94, "speed_km_per_s": 5.0, "lifetime_ps": 17, "percent_of_heat": 1.2}, {"branch": 3, "at": "q = (1/11, 1/9, 2/9)", "equivalent_wavevectors": 8, "frequency_cm-1": 97, "speed_km_per_s": 4.9, "lifetime_ps": 15, "percent_of_heat": 1.1}, {"branch": 1, "at": "q = (1/11, 1/9, 0)", "equivalent_wavevectors": 4, "frequency_cm-1": 32, "speed_km_per_s": 3.4, "lifetime_ps": 47, "percent_of_heat": 1.0}, {"branch": 3, "at": "q = (0, 0, 1/9)", "equivalent_wavevectors": 2, "frequency_cm-1": 42, "speed_km_per_s": 5.5, "lifetime_ps": 26, "percent_of_heat": 1.0}], "heat_capacity_weighted_anharmonic_linewidth_percent_of_frequency": 0.84, "cubic_forces_at_classical_thermal_displacements_percent_of_harmonic": 22, "four_phonon_percent_of_heat_carrying_phonons_scattering": 13, "tunnelling_percent_of_conductivity": 1}, "structure": {"cell": {"a": 4.64, "b": 5.755, "c": 4.985}, "sites": [["Mn", "8d", 0.2473, 0.1255, 0.0874], ["N", "4c", 0, 0.3705, 0.25]], "relaxed_in": "r²SCAN", "starting_structure": "a calculated one from the Materials Project"}, "ground_state": {"method": "r²SCAN", "program": "dft", "energy_above_hull_meV_per_atom": 38, "magnetic_order": "antiferromagnetic"}, "notes_on_the_results": {"notes": ["These force constants put the top of the spectrum at 523 cm⁻¹, where frozen waves give 577, so the fit is doubtful.", "The forces are those of the antiferromagnetic state that was calculated, at 0 K. Its spins then have less symmetry than the crystal, so the fit averages the force constants over their domains, and misses the harmonic forces by 7.4%. Heat that the spins carry is left out, and so is their scattering of phonons. That scattering would lower the lattice's part, above all where the spins are disordered.", "The conductivity would be 18% higher without four-phonon scattering, and 1% higher in the relaxation-time approximation.", "Our own correction for the longest sound waves, which phono3py's mesh samples poorly, gives 7% of the conductivity.", "A separate calculation of its harmonic spectrum, by frozen waves, found no imaginary mode at its own wavevectors.", "The remaining notes are on the crystal's structure and ground state.", "Another structure of this formula, one built by analogy in space group P4_2/mnm, lies 33 meV per atom below the crystal.", "A non-collinear magnetic order, of which none was calculated, is likely to be lower.", "In its magnetic order, a distortion strains the crystal by up to 0.3% and shifts atoms by up to 0.04 Å, which is averaged out in the structure that is given."]}, "run_times": {"this_property": ["Drawing of randomly displaced supercells: 3 s on 4 vCPUs (Intel Xeon).", "r²SCAN single point, 6 runs (120 atoms, spin-polarised): from 14 min (30 k-points) to 65 min (48 k-points) on 32 vCPUs, summing to 3.2 h.", "r²SCAN single point, 56 runs (spin-polarised): from 7.4 min (72 atoms, 36 k-points) to 2.0 h (120 atoms, 24 k-points) on 16 vCPUs, summing to 42 h.", "phono3py and FourPhonon, phonon Boltzmann transport with three-phonon scattering and randomly sampled four-phonon processes, after a fit of force constants to given forces (12 atoms, 891 three-phonon q-points): 3.9 min on 16 vCPUs (Intel Xeon).", "Together these used 783 vCPU-hours."]}}